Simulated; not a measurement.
{"formula": "Na2LaYS4", "space_group": "P2/m", "property": "relaxed structure and formation energy", "method": {"name": "r²SCAN", "program": "dft", "known_error": "On compounds other than oxides and halides in our tests, it missed measured formation enthalpies by 0.06 eV per atom and volumes by 1.6% on average. Its competing phases and elements may have used any of our builds. Put on one zero, their energies agreed within 0.13 meV per atom in nine of ten, but about one magnetic run in fifty ended in another state."}, "notes": ["A learned potential took the relaxation's first steps, and DFT finished it. No distortion of lower symmetry was looked for, except any that an order of spins or orbitals brings, so the crystal may be unstable against one.", "The hull is built from a list of measured and predicted phases of these elements, in the same method. Most of those were relaxed by a learned potential and then loosely by DFT, which in a few left the potential's cell as it was.", "In our tests the cohesive energies of 22 transition metals missed by 0.4 eV per atom on average, and a compound carries its elements' errors in proportion.", "A label such as Na1 counts that element's sites, in the structure's order.", "Our list of phases has no other structure of this formula, so none was compared.", "The gap in r²SCAN is typically 20 to 30% too narrow, by our tests."], "values": {"formation_energy_eV_per_atom": -2.127, "energy_above_hull_meV_per_atom": 12, "cohesive_energy_eV_per_atom": 4.88, "band_gap_eV": 2.79, "gap_is_direct": false, "least_direct_gap_eV": 2.82, "density_g_per_cm3": 3.46, "volume_Å3_per_atom": 24.13, "magnetic_order": "none", "dimensions_of_bonding": 3, "is_polar": false, "nearest_neighbours_Å": {"Y–S": 2.76, "La–S": 2.87, "Na–S": 2.91}, "neighbours": {"Na1": "6 S (4 at 3.00 and 2 at 3.02 Å) [NaS₆ octahedron, angles 86 to 94°]", "Na2": "6 S (2 at 2.91 and 4 at 2.92 Å) [NaS₆ octahedron, angles 86 to 94°]", "La": "6 S (4 at 2.87 and 2 at 2.88 Å) [LaS₆ octahedron, angles 85 to 95°]", "Y": "6 S (2 at 2.76 and 4 at 2.78 Å) [YS₆ octahedron, angles 85 to 95°]", "S1": "1 Y at 2.76 Å, 2 La at 2.87 Å and 3 Na (2 at 2.92 and 1 at 3.02 Å)", "S2": "2 Y at 2.78 Å, 1 La at 2.88 Å and 3 Na (1 at 2.91 and 2 at 3.00 Å)"}, "lowest_mixture_of_other_formulas": [{"formula": "NaLaS2", "space_group": "R-3m", "share_of_atoms": 0.5, "formation_energy_eV_per_atom": -2.131, "structure_is_from": "the Materials Project"}, {"formula": "NaYS2", "space_group": "R-3m", "share_of_atoms": 0.5, "formation_energy_eV_per_atom": -2.146, "structure_is_from": "the Materials Project"}], "energy_above_that_mixture_meV_per_atom": 12}, "structure": {"cell": {"a": 7.034, "b": 4.099, "c": 7.109, "beta": 109.67}, "sites": [["Na", "1a", 0, 0, 0], ["Na", "1f", 0, 0.5, 0.5], ["La", "1e", 0.5, 0.5, 0], ["Y", "1g", 0.5, 0, 0.5], ["S", "2m", 0.2653, 0, 0.7431], ["S", "2n", 0.27, 0.5, 0.2671]], "relaxed_in": "r²SCAN", "before_relaxation": {"source": "a calculated one from the Alexandria database", "space_group": "P2/m", "cell": {"a": 7.085, "b": 4.109, "c": 7.124, "beta": 109.6}, "sites": [["Na", "1a", 0, 0, 0], ["Na", "1f", 0, 0.5, 0.5], ["La", "1e", 0.5, 0.5, 0], ["Y", "1g", 0.5, 0, 0.5], ["S", "2m", 0.2676, 0, 0.7446], ["S", "2n", 0.2716, 0.5, 0.267]]}}, "notes_on_the_results": {"notes": ["Through its 6 S, Na1 shares edges with 6 Na, 4 La and 2 Y, and corners with 6 Y. Through its 6 S, Na2 shares edges with 6 Na, 2 La and 4 Y, and corners with 6 La. Through its 6 S, La shares edges with 6 Na, 2 La and 4 Y, and corners with 6 Na. Through its 6 S, Y shares edges with 6 Na, 4 La and 2 Y, and corners with 6 Na.", "The formation energy is relative to bcc Na, double hcp La, hcp Y (ferromagnetic in r²SCAN, unlike the real metal; the moments lower that metal by about 40 meV per Y atom) and orthorhombic S₈.", "No moments survive from a start with parallel spins.", "The band gap is indirect, from a point near k = (0.07, 0.08, −0.23) to the zone-boundary point k = (0.5, 0.5, −0.5). The least direct gap lies at Γ. Here k is in the reciprocal axes of the conventional cell."]}, "run_times": {"relaxation_and_ground_state": ["The learned potential PET-MAD, first guess at the structure, which DFT may not use (8 atoms): 20 s on 4 vCPUs (AMD EPYC).", "r²SCAN single point, 2 runs (8 atoms): 14 s (54 k-points, spin-polarised) and 19 s (224 k-points) on 4 vCPUs (Intel Xeon).", "r²SCAN relaxation (8 atoms, 54 k-points, 4 steps): 13 s on 4 vCPUs (Intel Xeon).", "r²SCAN single point with band energies, 2 runs (8 atoms, 54 k-points): 12 s (bands at 33 k-points) and 16 s (bands at 115 k-points) on 4 vCPUs (Intel Xeon).", "Together these used 6.3 vCPU-minutes."]}}